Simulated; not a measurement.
{"fragment": "ZrHF3", "formula": "ZrHF3", "face": "D0₂₃-ZrAl₃(110)", "about": "Part of a network of reactions for the thermal atomic layer deposition of ZrAl3 on itself. The slab was cut from the crystal at rev-vdW-DF2's lattice (a = 4.007, c = 17.296 Å), and is 8.6 Å thick, with its lowest 57% of atoms held and Al outermost. In rev-vdW-DF2 it had the lowest surface energy of 26 endings of 5 low-index faces that aren't polar, each in its smallest cell, at chemical potentials midway between those of the film's equilibria with its two neighbouring solids. In rev-vdW-DF2's tests of this slab with Cl, CO and an adatom, a finer k-mesh than the energies' moved an energy of adsorption by up to 0.03 eV (1.9%), a wider cell (where the site was the same) by 0.01 eV (0.7%), and more held layers by 0.05 eV (3.6%), where the percentages are of those energies' mean size. The film is taken to be this form of the crystal, though it may grow in another, or be amorphous.", "method": "Plane-wave PAW DFT. rev-vdW-DF2 made the structures and vibrations, from starts that learned potentials proposed, and r²SCAN+rVV10, optB88-vdW and RPBE are single points on those structures. optB88-vdW is close kin to rev-vdW-DF2, so their agreement shows little, and RPBE has no dispersion, so it binds large fragments too weakly. A star marks what is adsorbed. Each fragment is alone in its cell on a clean face, where a film that grows is crowded and rough. Energies are electronic, with no zero-point energy unless they say so. The slab is Al66Zr18, with its lowest 48 atoms held, in a cell of 1.47 nm² by 25 Å, with a dipole correction. Its k-mesh is 2×2 shifted for structures and 3×3 shifted for energies, which are extrapolated from a Gaussian smearing of 0.2 eV. Each energy had a search for lower electronic states. rev-vdW-DF2's also tested for a magnet, and the other methods have spin only where it found one. Free molecules and solids were relaxed in rev-vdW-DF2 too, in cells and meshes of their own, and each method has one cutoff for them and the slab. Atoms count as bonded within 1.22 times the sum of their covalent radii plus 0.1 Å, and hollows of different stacking aren't told apart. Wavenumbers are with the slab held still, so by the reduced mass the stretch of a bond to one of its atoms is too low, by up to about half where that atom is much the lighter.", "search": "The learned potential PET-MAD relaxed 112 starts, which were made by docking it at random sites. It then tried 64 changes to the lowest. Another learned potential relaxed 144 more starts. DFT relaxed 5 of the proposed structures.", "known_errors": ["Against 9 binding energies of H, O and small molecules on Ru, Rh and Ir, derived from measurements, the mean absolute error was 0.33 eV (29% of the mean size) in rev-vdW-DF2, 0.49 (43%) in r²SCAN+rVV10, 0.33 (29%) in optB88-vdW and 0.29 (25%) in RPBE. In rev-vdW-DF2, all of them were too strong. RPBE's error is mostly that of NH₃ and two alkanes, which it binds too weakly or not at all. In rev-vdW-DF2, 7 differences between them of over 0.2 eV (0.61 on average) were 25% off, and 100% had the right sign. So rev-vdW-DF2 missed our pass mark (0.2 eV and 25%, with differences under 50% off and 85% right in sign). Trends between faces are barely tested. No measured case had a halogen, a precursor or a large ligand, or was on Mo or a compound.", "In all 26 whole reactions that were checked against tabulated enthalpies (of metal halides, carbonyls and RuO₄), all four methods put the way from the gaseous precursor to the film too far uphill, by a mean 1.6 to 1.9 eV a molecule (47% to 57% of the mean size). Their spread doesn't show this error, and how it's shared among the steps is unknown.", "A random 75 early fragments were searched again, about three times as hard and from another seed. In rev-vdW-DF2 that found a state over 0.1 eV lower (3% of a mean formation energy) in 6 of them, by at most 0.8 eV. The larger ones among them had had about 50 to 65 starts on PET-MAD, where later ones have 112."], "first_starts_that_became_something_else_on_PET-MAD": {"ZrHF2* + F*": 1}, "formation_energy_eV": {"reaction": "Zr(solid) + 3 HF(g) → ZrHF3* + H2(g)", "rev-vdW-DF2": -6.79, "r²SCAN+rVV10": -7.32, "optB88-vdW": -7.11, "RPBE": -5.94, "range": "1.38 eV, 20% of their mean size (0.53 eV without RPBE)", "signs": "agree"}, "in_rev-vdW-DF2": {"bonded": "Zr to 4 Al and 1 Zr; F to 1 Al (×3); H to 1 Al", "bonds_to_the_slab_Å": {"Zr1–Zr(s)": [2.9], "Zr1–Al(s)": [2.94, 2.99, 3.0, 3.02], "F2–Al(s)": [1.91], "F3–Al(s)": [1.92], "F4–Al(s)": [1.89], "H5–Al(s)": [1.76]}, "own_bonds_Å": {"Zr1–F2": 2.11, "Zr1–F3": 2.1, "Zr1–F4": 2.15, "Zr1–H5": 2.02}, "bader_charge_e": -1.83, "bader_charges_e": {"Zr1": 1.49, "F2": -0.86, "F3": -0.86, "F4": -0.87, "H5": -0.72}, "work_function_eV": {"clean": 4.21, "with_it": 4.17}, "d_band_centre_of_the_bonded_atoms_when_clean_eV": 1.24, "largest_move_of_a_slab_atom_Å": 0.17, "poses_and_their_eV_above_it_on_the_structures_mesh": [["Zr to 4 Al and 1 Zr; F to 1 Al (×3); H to 1 Al", 0.0], ["Zr to 5 Al; F to 1 Al (×3); H to 1 Al", 0.22], ["Zr to 5 Al; F to 1 Al (×2); H to 1 Al", 0.28]], "structure_Å": "Zr1 0.00 0.00 1.38; F2 -2.09 0.07 1.66; F3 2.05 -0.10 1.81; F4 0.15 -2.09 1.83; H5 -0.22 2.01 1.52; Zr(s) 0.13 -0.18 -1.51; Al(s) 2.63 -0.61 0.05; Al(s) 0.61 -2.66 0.09; Al(s) -2.54 0.31 -0.18; Al(s) -0.42 2.47 -0.17"}, "run_times": ["a search for a fragment's poses with the learned potential PET-MAD (89 atoms): 872 s on 16 vCPUs (Intel Xeon).", "relaxations with a learned potential, and not DFT (89 atoms): 33 s on one shared H100.", "rev-vdW-DF2 relaxation of a slab, 6 runs (84 to 89 atoms): 34 to 469 s each on 16 vCPUs (AMD EPYC, Intel Xeon).", "rev-vdW-DF2 single point on a slab, with a search for lower electronic states, 3 runs (84 to 89 atoms): 63 to 697 s each on 16 vCPUs (AMD EPYC, Intel Xeon).", "r²SCAN+rVV10 single point on a slab, with a search for lower electronic states, 2 runs (84 to 89 atoms): 99 to 147 s each on 16 vCPUs (AMD EPYC, Intel Xeon).", "optB88-vdW single point on a slab, with a search for lower electronic states, 2 runs (84 to 89 atoms): 56 to 114 s each on 16 vCPUs (AMD EPYC, Intel Xeon).", "RPBE single point on a slab, with a search for lower electronic states, 2 runs (84 to 89 atoms): 31 s each on 16 vCPUs (AMD EPYC).", "rev-vdW-DF2 force constants of an adsorbate by finite differences in the DFT code (89 atoms): 468 s on 16 vCPUs (Intel Xeon)."]}